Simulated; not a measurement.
{"formula": "YWN3", "space_group": "P2_1/m", "property": "surface energy and band edges", "of": {"face": "(0 0 1)", "termination": "N, with W at 0.68 Å beneath it as cut"}, "method": {"name": "r²SCAN on a slab, with HSE06 for the band edges that are marked so", "program": "dft", "known_error": "In our tests on ten faces, ionisation energies were on average 0.4 eV off in HSE06 and 0.8 in r²SCAN, and up to 1.1 and 1.7 too low (MgO), and seven faces' affinities 0.3 and 0.4 eV off on average, and up to 0.9 and 1.2; the surface energy is untested."}, "notes": ["The cut breaks 9.6 W–N (2.17 Å) bonds per nm², for the two new faces together.", "The slab is bare and stoichiometric. A learned potential (PET-OMat) chose its cut and starting positions, from which r²SCAN relaxed it, with its middle held. A reconstruction may have been missed.", "The values leave out spin–orbit coupling.", "The remaining notes are on the crystal's structure and ground state.", "The gap in r²SCAN is typically 20 to 30% too narrow, by our tests."], "caution": "The crystal's structure or ground state is in some doubt; see the notes after the results.", "structure": {"cell": {"a": 5.714, "b": 3.633, "c": 7.924, "beta": 108.28}, "sites": [["Y", "2e", 0.2015, 0.25, 0.3998], ["W", "2e", 0.3847, 0.25, 0.8197], ["N", "2e", 0.0728, 0.25, 0.6539], ["N", "2e", 0.5612, 0.25, 0.6637], ["N", "2e", 0.6324, 0.25, 0.0904]], "relaxed_in": "r²SCAN", "starting_structure": "a calculated one from the Materials Project", "slab": {"atoms": 30, "thickness_A": 22.6, "surface_cell": {"a": 3.63, "b": 5.71, "gamma": 90.0}}}, "values": {"surface_energy_J_per_m2": 0.54, "ionisation_energy_eV": 6.15, "electron_affinity_eV": 4.4, "ionisation_energy_hse06_eV": 6.57, "electron_affinity_hse06_eV": 4.17, "gap_at_face_eV": 1.75, "tensile_surface_stress_averaged_over_directions_N_per_m": 3.5, "outer_atoms_move_out_from_slab_middle_A": {"N": 0.02}}, "ground_state": {"method": "r²SCAN", "program": "dft", "energy_above_hull_meV_per_atom": 36, "magnetic_order": "none"}, "notes_on_the_results": {"notes": ["The remaining notes are on the crystal's structure and ground state.", "The crystal lies 36 meV per atom above another structure of this formula, one from our own calculations in space group Pnma."]}, "run_times": {"this_property": ["The learned potential PET-OMat, first guess at the structure, which DFT may not use (10 atoms): 9 s on 4 vCPUs (AMD EPYC).", "The learned potential PET-OMat, screening and relaxations of candidate slabs, 3 runs (at most 128 atoms): from 50 s (1 face) to 5.4 min (13 faces) on 16 vCPUs, summing to 7.6 min.", "r²SCAN relaxation in a fixed cell, 6 runs (cell with vacuum): from 6 s (20 atoms, 15 k-points, 7 steps) to 42 s (40 atoms, 10 k-points, 7 steps) on 16 vCPUs, summing to 2.4 min.", "r²SCAN single point, 9 runs: from 6 s (10 atoms, 90 k-points) to 24 s (30 atoms, 18 k-points, cell with vacuum) on 4 vCPUs (AMD EPYC), summing to 2.1 min.", "r²SCAN single point, 3 runs (cell with vacuum): from 9 s (30 atoms, 24 k-points) to 35 s (40 atoms, 18 k-points) on 16 vCPUs, summing to 54 s.", "r²SCAN single point with band energies, 3 runs (cell with vacuum): from 16 s (30 atoms, 24 k-points, bands at 33 k-points) to 31 s (40 atoms, 18 k-points, bands at 26 k-points) on 16 vCPUs, summing to 66 s.", "r²SCAN single point with band energies, 2 runs (10 atoms, bands at 1 k-point): 4 s (50 k-points) and 6 s (60 k-points) on 4 vCPUs (AMD EPYC).", "HSE06 single point with band energies (10 atoms, 60 k-points, bands at 1 k-point): 9 s on 16 vCPUs (AMD EPYC).", "HSE06 single point, 3 runs (cell with vacuum): from 16 s (20 atoms, 12 k-points) to 42 s (30 atoms, 8 k-points) on 16 vCPUs, summing to 90 s.", "Together these used 3.8 vCPU-hours.", "These runs were for 3 cuts of its faces together."]}}